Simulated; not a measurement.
{"formula": "Ir4Al", "space_group": "I4/m", "property": "plasma frequency and Fermi velocity", "method": {"name": "r²SCAN", "program": "The DFT code and BoltzTraP2 26.3.1", "known_error": "In our tests on 28 metals, its plasma frequencies missed the measured ones by 13% in the median and were mostly too high, most of all in the magnets Fe and FeSn, at 1.7 and 2.6 times the measured."}, "notes": ["BoltzTraP2 interpolated the bands from 395 irreducible k-points. The sums over the Fermi surface are at 300 K, without spin–orbit coupling. The plasma frequency is Drude's, unscreened. All electrons are taken to have one mean free path λ, which isn't calculated. Correlations that make electrons heavier are left out."], "values": {"plasma_frequency_eV": 3.97, "rms_fermi_velocity_1e5_m_per_s": 3.17, "resistivity_times_mean_free_path_1e-16_ohm_m2": 10.9, "lowest_plasma_frequency_eV": 3.66, "highest_plasma_frequency_eV": 4.54, "resistivity_times_mean_free_path_along_best_axis_1e-16_ohm_m2": 8.79, "resistivity_times_mean_free_path_along_worst_axis_1e-16_ohm_m2": 12.3}, "structure": {"cell": {"a": 6.041, "c": 3.861}, "sites": [["Ir", "8h", 0.1959, 0.3975, 0], ["Al", "2a", 0, 0, 0]], "relaxed_in": "r²SCAN", "starting_structure": "a calculated one from the Alexandria database"}, "ground_state": {"method": "r²SCAN", "program": "dft", "energy_above_hull_meV_per_atom": 87, "magnetic_order": "none"}, "notes_on_the_results": {"notes": ["The plasma frequency is 3.66 eV in the ab plane and 4.54 along c, with a root mean square of 3.97. On their own k-mesh, these sums have 0.85 states per eV and atom at the Fermi level.", "The resistivity times λ is 12.3 × 10⁻¹⁶ Ω m² in the ab plane and 8.79 along c, with a harmonic mean of 10.9."]}, "run_times": {"this_property": ["r²SCAN single point with band energies, 3 runs (5 atoms, 640 k-points): from 10 s (bands at 168 k-points) to 15 s (bands at 395 k-points) on 4 vCPUs (AMD EPYC), summing to 39 s.", "BoltzTraP2, band interpolation and Boltzmann transport, 2 runs (5 atoms, 4 bands): 4 s (168 irreducible k-points) and 4 s (395 irreducible k-points) on 4 vCPUs (Intel Xeon).", "Together these used 3.1 vCPU-minutes."]}}